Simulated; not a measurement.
{"formula": "SnGeSiO6", "space_group": "P312", "property": "spin–orbit splittings at the band edges", "method": {"name": "r²SCAN with spin–orbit coupling", "program": "dft", "known_error": "In our tests on 11 semiconductors with no atom heavier than tellurium, r²SCAN's split-off energies were typically 5% under the measured ones (in Carrier and Wei, arXiv:cond-mat/0403409), while its gaps are usually too narrow, and its spin splittings have had only one test against measurement (Sakano et al., arXiv:1205.3005)."}, "notes": ["The bands, and so the gap, were made self-consistent with spin–orbit coupling, with no atom moved.", "The remaining notes are on the crystal's structure and ground state.", "The gap in r²SCAN is typically 20 to 30% too narrow, by our tests."], "values": {"r²SCAN_gap_without_the_coupling_eV": 3.07, "r²SCAN_gap_with_the_coupling_eV": 3.07, "valence_top_at": "M", "conduction_bottom_at": "Γ", "valence_spin_splitting_meV": 0, "valence_spin_splitting_coefficient_α_eV_Å": "under 0.05", "conduction_spin_splitting_meV": 0, "conduction_spin_splitting_coefficient_α_eV_Å": "under 0.05"}, "structure": {"cell": {"a": 4.762, "c": 4.398}, "sites": [["Sn", "1a", 0, 0, 0], ["Ge", "1d", "1/3", "2/3", 0.5], ["Si", "1f", "2/3", "1/3", 0.5], ["O", "6l", 0.3647, 0.0139, 0.7259]], "relaxed_in": "r²SCAN", "starting_structure": "a calculated one from the Alexandria database"}, "ground_state": {"method": "r²SCAN", "program": "dft", "energy_above_hull_meV_per_atom": 63, "magnetic_order": "none"}, "notes_on_the_results": {"notes": ["Without the coupling, neither edge is a threefold level that lies clear of the other bands, so no split-off energy is given.", "Spins at the valence edge: the band's two branches lie within 1 meV of each other. Near M they have no splitting that is linear in k, or one with a coefficient under 0.05 eV Å.", "Spins at the conduction edge: the band's two branches lie within 1 meV of each other. Near Γ they have no splitting that is linear in k, or one with a coefficient under 0.05 eV Å."]}, "run_times": {"this_property": ["r²SCAN+SOC single point with band energies (9 atoms, 150 k-points, with a search for the band edges over many further k-points): 10 s on 16 vCPUs (AMD EPYC)."]}}